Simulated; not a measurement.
{"formula": "La3Pt3Ga8", "space_group": "C2/m", "property": "plasma frequency and Fermi velocity", "method": {"name": "r²SCAN", "program": "The DFT code and BoltzTraP2 26.3.1", "known_error": "In our tests on 28 metals, its plasma frequencies missed the measured ones by 13% in the median and were mostly too high, most of all in the magnets Fe and FeSn, at 1.7 and 2.6 times the measured."}, "notes": ["BoltzTraP2 interpolated the bands from 4591 irreducible k-points. The sums over the Fermi surface are at 300 K, without spin–orbit coupling. The plasma frequency is Drude's, unscreened. All electrons are taken to have one mean free path λ, which isn't calculated. Correlations that make electrons heavier are left out."], "values": {"plasma_frequency_eV": 3.02, "rms_fermi_velocity_1e5_m_per_s": 4.22, "resistivity_times_mean_free_path_1e-16_ohm_m2": 24.9, "lowest_plasma_frequency_eV": 2.29, "highest_plasma_frequency_eV": 3.88, "resistivity_times_mean_free_path_along_best_axis_1e-16_ohm_m2": 14.3, "resistivity_times_mean_free_path_along_worst_axis_1e-16_ohm_m2": 46.4}, "structure": {"cell": {"a": 16.111, "b": 4.488, "c": 9.088, "beta": 123.42}, "sites": [["La", "2a", 0, 0, 0], ["La", "4i", 0.29, 0, 0.3016], ["Pt", "2c", 0, 0, 0.5], ["Pt", "4i", 0.3514, 0, 0.9974], ["Ga", "4i", 0.1365, 0, 0.4247], ["Ga", "4i", 0.1556, 0, 0.8738], ["Ga", "4i", 0.3471, 0, 0.7132], ["Ga", "4i", 0.4942, 0, 0.3203]], "relaxed_in": "r²SCAN", "starting_structure": "a calculated one from the Alexandria database"}, "ground_state": {"method": "r²SCAN", "program": "dft", "energy_above_hull_meV_per_atom": 91, "magnetic_order": "none"}, "notes_on_the_results": {"notes": ["The plasma frequency is 3.88 eV along b, 2.64 at 11° from the normal to the bc plane and 2.29 at 11° from c, with a root mean square of 3.02. On their own k-mesh, these sums have 0.38 states per eV and atom at the Fermi level.", "The resistivity times λ is 14.3 × 10⁻¹⁶ Ω m² along b, 34.5 at 7° from the normal to the bc plane and 46.4 at 7° from c, with a harmonic mean of 24.9."]}, "run_times": {"this_property": ["r²SCAN single point with band energies, 13 runs (14 atoms, 189 k-points): from 32 s (bands at 85 k-points) to 97 s (bands at 1,148 k-points) on 16 vCPUs (Intel Xeon), summing to 14 min.", "BoltzTraP2, band interpolation and Boltzmann transport, 4 runs (14 atoms, 6 bands): from 2 s (85 irreducible k-points) to 9 s (1,566 irreducible k-points) on 4 vCPUs (AMD EPYC), summing to 16 s.", "BoltzTraP2, band interpolation and Boltzmann transport (14 atoms, 6 bands, 4,591 irreducible k-points): 49 s on 32 vCPUs (AMD EPYC).", "Together these used 4.1 vCPU-hours."]}}